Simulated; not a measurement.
{"formula": "SrRhPdP2", "space_group": "I-4m2", "property": "optical response and colour of a metal", "method": {"name": "r²SCAN", "program": "dft", "known_error": "In our tests on 21 metals, its reflectance near 633 nm missed the measured one by 4 percentage points in the median, but by 19 to 28 in copper, TiN and AuAl₂, and in an earlier test by 38 in VN."}, "notes": ["The spectrum is that of independent particles, without local fields or spin–orbit coupling. The free electrons' damping isn't calculated, but taken as 0.1 eV. The transitions between bands are smeared by 0.1 eV, and their lifetimes, which would smooth peaks and dips, are left out.", "A reflectance is a flat surface's at normal incidence, and the colour is that of its mirror reflection in daylight. They and ε are means over polarisations. The film is free-standing and has that mean ε, and the sunlight is AM1.5G. The sphere is far smaller than the wavelength, and a value for a range is a mean over photon energy. The dip is the lowest clear local minimum from 390 to 750 nm, and its place is only rough.", "The lowest plasmon is taken as the first energy at which ε₁ rises through zero with an ε₂ under 2, or under 5 if that zero is sharp. The strongest peak of energy loss can lie far higher. Over 8 eV ε₁ often grazes zero, so the plasmon can be many eV wide, and another zero could have counted. Its energy hasn't been tested against measurement."], "structure": {"cell": {"a": 4.168, "c": 9.801}, "sites": [["Sr", "2a", 0, 0, 0], ["Rh", "2c", 0, 0.5, 0.25], ["Pd", "2d", 0, 0.5, 0.75], ["P", "4e", 0, 0, 0.3849]], "relaxed_in": "r²SCAN", "starting_structure": "a calculated one from the Alexandria database"}, "values": {"unscreened_plasma_energy_of_free_electrons_eV": 3.62, "least_unscreened_plasma_energy_over_polarisations_eV": 2.87, "polarisation_of_plasmon_and_onset": "along c", "lowest_plasmon_eV": 15.82, "interband_onset_eV": null, "reflectance_percent": {"450 nm": 39, "550 nm": 44, "633 nm": 47, "650 nm": 49}, "permittivity_at_633_nm": {"ε1": -0.9, "ε2": 12}, "dip_in_reflectance": {"wavelength_nm": 450, "reflectance_percent": 39}, "interband_ε2": {"0.5 eV": 41, "0.75 eV": 32, "1 eV": 23, "1.25 eV": 18, "1.5 eV": 18, "2 eV": 12, "3 eV": 11, "5 eV": 6.3}, "plasmonic_quality_−ε1/ε2_at_633_nm": 0.07, "colour_CIELAB": {"L*": 72, "a*": 1, "b*": 6, "C*": 6}, "sunlight_absorbed_by_an_opaque_piece_percent": 49, "daylight_through_a_10_nm_film_percent": 40, "width_of_hyperbolic_range_eV": 0.0, "absorption_of_a_small_sphere_in_water_um2_per_um3": {"400 to 700 nm": 19, "700 to 1350 nm": 6.6}, "mean_interband_ε2_from_800_to_2500_nm": 25}, "ground_state": {"method": "r²SCAN", "program": "dft", "energy_above_hull_meV_per_atom": 119, "magnetic_order": "none"}, "notes_on_the_results": {"notes": ["The free electrons' plasma energy is 3.62 eV (2.9 across c and 4.8 along c). The plasmon is given for light polarised along c, where the crystal conducts best. That polarisation's ε₁ first rises through zero at 3.61 eV, but with an ε₂ of 5.8 that is too damped to count as a plasmon. The lowest zero that is sharp, or has little loss, is the plasmon at 15.82 eV.", "Up to 8 eV, the mean ε₂ of the transitions between bands has a local peak of 12 at 3.2 eV. For light polarised along c, the ε₂ of the transitions between bands is already over 1 at 0.3 eV, the lowest energy that is looked at, so no onset is given. A clear window, in which it stays under 1 just above the plasmon, is looked for only where the plasmon lies under 5 eV.", "At 633 nm, by axis, ε is 3.0 + 11i across c and −8.8 + 15i along c. Depending on the polarisation, it reflects 40% across c and 63% along c, a contrast of 24 points by the unrounded values.", "The absorption of a small sphere of it in water has no strong, clear peak between 0.5 and 5 eV, but rises to 50 μm² per μm³ by 5 eV. The sphere's plasmon needs ε₁ near −3.5 and a small ε₂.", "From 0.88 eV to 3.45 eV, ε₁ is negative for one polarisation and positive for another, and that is the widest of several such stretches. But to count as hyperbolic it has to be larger in size than ε₂ in both, and no such range is 0.05 eV wide. Within that stretch it comes nearest at 2.48 eV, where ε is 6.2 + 9.1i across c and −5.3 + 7.7i along c."]}, "run_times": {"this_property": ["r²SCAN single point with independent-particle optics (5 atoms, 864 k-points, 70 bands, k·p interpolation between the k-points): 38 s on 4 vCPUs (AMD EPYC)."]}}